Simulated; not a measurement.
{"formula": "Tl2Ag2ZrSe4", "space_group": "C2/m", "property": "relaxed structure and formation energy", "method": {"name": "r²SCAN+rVV10", "program": "our DFT code"}, "notes": ["A learned potential took the relaxation's first steps, and DFT finished it. No distortion of lower symmetry was looked for, except any that an order of spins or orbitals brings, so the crystal may be unstable against one.", "The values with spin–orbit coupling rest on a further run, with no atom moved. All the others leave it out. In our tests on six compounds, our DFT code and VASP differed by 0.01 eV per atom on average in the coupling's effect on the formation energy.", "The hull is built from a list of measured and predicted phases of these elements, in the same method. Most of those were relaxed by a learned potential and then loosely by DFT, which in a few left the potential's cell as it was.", "In our tests the cohesive energies of 22 transition metals missed by 0.4 eV per atom on average, and a compound carries its elements' errors in proportion.", "Without spin–orbit coupling, which lowers free atoms of Tl, Pb, Bi and Po, the cohesive energy is too high.", "A label such as Se1 counts that element's sites, in the structure's order.", "The formation energy is relative to hcp Tl, fcc Ag, ω-Zr (lower in r²SCAN+rVV10 than its usual form) and trigonal Se.", "Our list of phases has no other structure of this formula, so none was compared.", "r²SCAN+rVV10 puts Cu's and Ag's filled d levels too high, so such a compound's gap is typically 0.6 to 1.1 eV too narrow, and can close."], "caution": "Some of these results are doubtful; see the notes after them.", "values": {"formation_energy_eV_per_atom": -0.728, "energy_above_hull_meV_per_atom": 18, "cohesive_energy_eV_per_atom": 3.82, "band_gap_eV": 0.58, "gap_is_direct": false, "least_direct_gap_eV": 0.62, "density_g_per_cm3": 7.66, "volume_Å3_per_atom": 24.83, "magnetic_order": "none", "formation_energy_with_spin_orbit_eV_per_atom": -0.695, "band_gap_with_spin_orbit_eV": 0.56, "least_direct_gap_with_spin_orbit_eV": 0.61, "dimensions_of_bonding": 3, "is_polar": false, "nearest_neighbours_Å": {"Ag–Se": 2.59, "Zr–Se": 2.75, "Tl–Se": 3.24}, "neighbours": {"Tl": "7 Se at 3.24 to 3.54 Å and 3 Ag (2 at 3.52 and 1 at 3.62 Å)", "Ag": "4 Se (1 at 2.59, 2 at 2.69 and 1 at 2.78 Å), 2 Ag at 2.83 Å, 2 Zr at 3.48 Å and 3 Tl (2 at 3.52 and 1 at 3.62 Å) [AgSe₄ tetrahedron, angles 96 to 118°]", "Zr": "6 Se (4 at 2.75 and 2 at 2.76 Å) and 4 Ag at 3.48 Å [ZrSe₆ octahedron, angles 83 to 97°]", "Se1": "3 Ag (2 at 2.69 and 1 at 2.78 Å), 1 Zr at 2.76 Å and 3 Tl (2 at 3.24 and 1 at 3.30 Å)", "Se2": "1 Ag at 2.59 Å, 2 Zr at 2.75 Å and 4 Tl (2 at 3.43 and 2 at 3.54 Å)"}, "shortest_distances_of_other_pairs_Å": {"Tl–Tl": 3.96}, "lowest_mixture_of_other_formulas": [{"formula": "TlAgZrSe3", "space_group": "Pnma", "share_of_atoms": 0.667, "formation_energy_eV_per_atom": -0.967, "structure_is_from": "OQMD"}, {"formula": "TlAgSe", "space_group": "Pnma", "share_of_atoms": 0.333, "formation_energy_eV_per_atom": -0.304, "structure_is_from": "the Materials Project"}], "energy_above_that_mixture_meV_per_atom": 18}, "structure": {"cell": {"a": 15.23, "b": 4.007, "c": 7.853, "beta": 111.12}, "sites": [["Tl", "4i", 0.1391, 0, 0.5794], ["Ag", "4i", 0.3197, 0, 0.0308], ["Zr", "2a", 0, 0, 0], ["Se", "4i", 0.1899, 0, 0.2047], ["Se", "4i", 0.4961, 0, 0.2361]], "relaxed_in": "r²SCAN+rVV10", "before_relaxation": {"source": "a calculated one from the Alexandria database", "space_group": "C2/m", "cell": {"a": 15.32, "b": 4.063, "c": 8.013, "beta": 110.83}, "sites": [["Tl", "4i", 0.1397, 0, 0.583], ["Ag", "4i", 0.3215, 0, 0.0287], ["Zr", "2a", 0, 0, 0], ["Se", "4i", 0.1899, 0, 0.2024], ["Se", "4i", 0.4973, 0, 0.2338]]}}, "notes_on_the_results": {"notes": ["With a gap as narrow as this crystal's, r²SCAN+rVV10 can put the wrong valley lowest, as it does in Ge.", "Through its 7 Se, Tl shares faces with 3 Tl and 1 Zr, edges with 4 Tl, 3 Ag and 1 Zr, and corners with 7 Ag and 6 Zr. Through its 4 Se, Ag shares edges with 3 Tl, 2 Ag and 2 Zr, and corners with 7 Tl, 2 Ag (Ag–Se–Ag 96°) and 1 Zr. Through its 6 Se, Zr shares faces with 2 Tl, edges with 2 Tl, 4 Ag and 2 Zr, and corners with 12 Tl and 2 Ag.", "No moments survive from a start with parallel spins.", "The band gap is indirect, from the zone-boundary point k = (1, 0, 0) to Γ. The least direct gap lies at Γ. Here k is in the reciprocal axes of the conventional cell."], "on_the_method": {"known_error": "On compounds with a large volume per atom in our tests, it missed measured formation enthalpies by 0.06 eV per atom and volumes by 1.7% on average. Its competing phases and elements may have used any of our builds. Put on one zero, their energies agreed within 0.13 meV per atom in nine of ten, but about one magnetic run in fifty ended in another state."}}, "run_times": {"relaxation_and_ground_state": ["The learned potential PET-MAD, first guess at the structure, which DFT may not use (9 atoms): 16 s on 4 vCPUs (AMD EPYC).", "Our DFT code, r²SCAN+rVV10 single point, 3 runs (9 atoms): from 10 s (60 k-points) to 31 s (48 k-points, spin-polarised) on 4 vCPUs (Intel Xeon), summing to 60 s.", "Our DFT code, r²SCAN+rVV10 relaxation, 2 runs (9 atoms): 5 s (200 k-points, 2 steps) and 18 s (80 k-points, 7 steps) on 16 vCPUs.", "Our DFT code, r²SCAN+rVV10 single point with band energies (9 atoms, 108 k-points, bands at 178 k-points): 16 s on 16 vCPUs (Intel Xeon).", "Our DFT code, r²SCAN+rVV10 single point with band energies (9 atoms, 108 k-points, bands at 35 k-points): 30 s on 4 vCPUs (Intel Xeon).", "Our DFT code, r²SCAN+rVV10+SOC single point with band energies (9 atoms, 60 k-points, bands at 10 k-points): 6 s on 16 vCPUs (AMD EPYC).", "Together these used 19 vCPU-minutes."]}}